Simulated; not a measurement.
{"formula": "FeCoAl2", "space_group": "I4/mmm", "property": "magnetocrystalline anisotropy and orbital moments", "method": {"name": "r²SCAN with spin–orbit coupling, in the projected form, by second variation, summed by tetrahedra", "program": "dft", "known_error": "On 20 ferromagnetic metals in our tests, given their measured structures and orders, it had the measured easy direction for 16 and the anisotropy constant within a factor of two for 10, but another order can reverse its sign. r²SCAN has no unique form for spins that can tilt. On 60 random magnets with small cells, in the DFT code but with smearing, older PAW data and coarser k-meshes, the spin–orbit part in its multicollinear form, which we trust less, differed from the projected form's by a median of 21%, and had the other sign for 6. In the projected form, second variation came within 10% of self-consistent runs for 56 of the 58 of those that had both."}, "notes": ["In the calculated order, spins are opposed in all of the Co–Fe pairs at 2.77 Å and in none at 3.10 Å. The real crystal's pattern can be another.", "The remaining notes are on the crystal's structure and ground state.", "r²SCAN puts the magnetic metals Cr, Fe and Co too low in energy beside many of their compounds, so one that has been made can seem unstable, most of all where that element is among its competing phases.", "r²SCAN can give a metal moments that are too large, or that the real one lacks, and can choose the wrong order."], "caution": "The crystal's structure or ground state is in some doubt; see the notes after the results.", "values": {"anisotropy_constant_MJ_per_m3": -0.19, "anisotropy_energy_meV_per_magnetic_atom": -0.028, "easy_plane_at_right_angles_to": "c", "direction_is_clear_of_the_k_point_error": true, "orbital_moments_μB": {"spins along c": {"Fe": 0.038, "Co": 0.025}, "spins along a": {"Fe": 0.044, "Co": 0.03}}}, "structure": {"cell": {"a": 3.921, "c": 6.2}, "sites": [["Fe", "2a", 0, 0, 0], ["Co", "2b", 0, 0, 0.5], ["Al", "4d", 0, 0.5, 0.25]], "relaxed_in": "r²SCAN", "starting_structure": "a calculated one from the Open Quantum Materials Database"}, "ground_state": {"method": "r²SCAN", "program": "dft", "energy_above_hull_meV_per_atom": 25, "magnetic_order": "antiferromagnetic"}, "notes_on_the_results": {"notes": ["Spin–orbit coupling is added to the collinear state by second variation. In r²SCAN the spin moments within atomic spheres are Fe ±1.95, Co ±0.73 μB. The magnetic atoms are taken to be those of Fe and Co.", "The spins lie in the plane at right angles to c. Along c they cost 0.0277 meV per magnetic atom more, so K = −0.187 MJ/m³, to within about 0.016 from the k-points and how they are summed.", "In meV per magnetic atom, the energy along a less that along c is made of −0.0323 from spin–orbit coupling in second variation with smearing, −0.0001 from removing the smearing and +0.0046 from the dipolar fields between the atoms (without a sample's shape). Half the change in each element's spin–orbit energy is Fe −0.0544, Co +0.0273, Al −0.0040. That splits what two elements cause together equally between them, and would add up to the first part if second order were exact.", "Orbital moments are means over a site's atoms, projected on orthogonalised (Löwdin) atomic orbitals, in second variation, and positive where parallel to the atom's spin.", "The dipolar part is summed over the spin density of the run without spin–orbit coupling. It leaves out each atom's field on itself, taking an atom to be all the points that lie nearest to it. With touching spheres as the atoms, it would be +0.0028 meV per magnetic atom, in place of +0.0046.", "In its projected form, r²SCAN sees the spin density only along the direction that is being tested, so a tilt of the spins away from that direction has no exchange field.", "The finest k-mesh has 3,456 points. The directions' energies are summed on it by tetrahedra, which have no smearing but converge more slowly with the k-mesh. The density, the spin and orbital moments and the elements' shares have a Gaussian smearing of 0.1 eV. The PAW data and the cutoff, of 561 eV, are the defaults of the DFT code.", "The anisotropy is for 0 K, and includes the dipolar energy. We haven't tested the orbital moments against measurements. The anisotropy belongs to the distorted crystal, and can be quite different in space group Fm-3m, with which the relaxation began.", "The remaining notes are on the crystal's structure and ground state.", "The crystal's relaxation began in space group Fm-3m with 4 atoms in the primitive cell, and didn't keep that symmetry.", "Another structure of this formula, one built by analogy with a form of CoNiAl₂, in space group P4/mmm, lies 10 meV per atom below the crystal.", "Against the structure on which the magnetic orders were first compared, the lowest one's relaxation strains the crystal by up to 8.7%."]}, "run_times": {"this_property": ["r²SCAN single point (8 atoms, 432 k-points, spin-polarised): 29 s on 4 vCPUs (Intel Xeon).", "NumPy and SciPy, dipolar sum over the spin density: 6 s on 4 vCPUs (Intel Xeon).", "r²SCAN single point with force-theorem magnetic anisotropy, continued from the converged state (8 atoms, 432 k-points, 3,456-point k-mesh for the non-self-consistent bands, spin-polarised): 4.3 min on 4 vCPUs (Intel Xeon).", "Together these used 19 vCPU-minutes."]}}